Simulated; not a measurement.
{"formula": "BaNbO3", "space_group": "P6_3/mmc", "property": "band gap under pressure", "method": {"name": "r²SCAN, from cells of slightly less and more volume with the shape and atoms relaxed, at 0 K", "program": "dft", "known_error": "In our tests of r²SCAN on nine mostly stiff crystals without moments, the gap's dE/d ln V was on average 1.0 eV from the measured one and its dE/dP 7 meV per GPa, though a soft crystal's error per GPa can be many times that."}, "caution": "The crystal's structure or ground state is in some doubt; see the notes after the results.", "structure": {"cell": {"a": 5.976, "c": 9.415}, "sites": [["Ba", "2a", 0, 0, 0], ["Ba", "2c", "1/3", "2/3", 0.25], ["Nb", "4f", "1/3", "2/3", 0.6188], ["O", "6g", 0.5, 0, 0], ["O", "6h", 0.8264, 0.6528, 0.25]], "relaxed_in": "r²SCAN", "starting_structure": "a calculated one from the Open Quantum Materials Database"}, "values": {"gap_slope_with_pressure_meV_per_GPa": -17.7, "gap_slope_with_log_volume_eV": 2.3, "least_direct_gap_slope_with_log_volume_eV": 2.3, "hydrostatic_bulk_modulus_GPa": 130}, "ground_state": {"method": "r²SCAN", "program": "dft", "energy_above_hull_meV_per_atom": 79, "band_gap_eV": 0.1, "magnetic_order": "none"}, "notes_on_the_results": {"notes": ["With 1% less and more volume (steps of 0.01 in ln V), and the shape and atoms relaxed, the pressure changes by +1.33 and −1.27 GPa, which is a bulk modulus of 130 GPa. Each 1% of volume changes a by 0.39% and c by 0.22%.", "The r²SCAN gap changes by −23 meV when squeezed and by +23 meV when stretched, so dE/d ln V is 2.30 eV and dE/dP is −17.7 meV per GPa.", "The gap stays direct, so the least direct gap has nearly the same slope.", "The remaining notes are on the crystal's structure and ground state.", "The crystal lies 79 meV per atom above another structure of this formula, one from the Materials Project in space group Pm-3m.", "In r²SCAN, a gap as narrow as this crystal's is often half the real one, or less."]}, "run_times": {"this_property": ["r²SCAN relaxation in a fixed cell, 5 runs (20 atoms, 196 k-points): from 8 s (1 step) to 16 s (4 steps) on 16 vCPUs (AMD EPYC), summing to 61 s.", "r²SCAN single point with band energies, 2 runs (20 atoms): 12 s (108 k-points, bands at 60 k-points) and 15 s (196 k-points, bands at 88 k-points) on 16 vCPUs (AMD EPYC).", "Together these used 23 vCPU-minutes."]}}